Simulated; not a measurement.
{"formula": "Y3Ir2PtZn3", "space_group": "P-62m", "property": "Bader charges", "method": {"name": "r²SCAN, with Bader's analysis of the density", "program": "our DFT code", "known_error": "In our tests on over 100 crystals, our DFT code's and VASP's mean charges of an element differed by 0.01 e in the median, and by about 0.3 e at most, in perchlorates, where our DFT code's match a calculation with all the electrons."}, "notes": ["A Bader charge is not an oxidation state: in a salt it's usually smaller, and in an alloy it also counts how the atoms share the space.", "Our own script averages the atoms' charges, and gives any maximum of the density on a bond between two like atoms of a non-metal or metalloid to those atoms.", "Electrons between the atoms, as in an electride, count as an atom's unless the density has a maximum there.", "The values leave out spin–orbit coupling."], "structure": {"cell": {"a": 7.161, "c": 3.864}, "sites": [["Y", "3f", 0.4086, 0, 0], ["Ir", "2d", "1/3", "2/3", 0.5], ["Pt", "1a", 0, 0, 0], ["Zn", "3g", 0.7469, 0, 0.5]], "relaxed_in": "r²SCAN", "starting_structure": "a calculated one from the Open Quantum Materials Database"}, "values": {"mean_charges_e": {"Y": 1.71, "Ir": -1.92, "Pt": -1.52, "Zn": 0.07}, "mean_basin_volumes_Å3": {"Y": 14.6, "Ir": 27.8, "Pt": 25.2, "Zn": 15.6}}, "ground_state": {"method": "r²SCAN", "program": "our DFT code", "energy_above_hull_meV_per_atom": 13, "magnetic_order": "none"}, "run_times": {"this_property": ["Our DFT code, r²SCAN single point with Bader charges (9 atoms, 637 k-points): 31 s on 4 vCPUs (AMD EPYC)."]}}